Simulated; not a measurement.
{"formula": "YMgCu10", "space_group": "Pmmm", "property": "electric field gradients and quadrupole couplings", "method": {"name": "r²SCAN", "program": "dft", "known_error": "In our tests on 74 crystals, 83 quadrupole couplings of various elements lay typically 10% from the measured ones, and within 25% four times in five, though small ones can be far off."}, "notes": ["The gradients are for atoms at rest. Vzz is the tensor's principal value of largest size. A coupling is the size of eQVzz/h, for the isotope's tabulated quadrupole moment Q (Stone, IAEA, INDC(NDS)-0833, 2021). A site's number counts its element's sites in the structure's order."], "caution": "Some of these results are doubtful; see the notes after them.", "values": {"sites": {"Y": {"Vzz_1e21_V_per_m2": 5.67, "asymmetry": 0.1}, "Mg": {"Vzz_1e21_V_per_m2": 1.69, "asymmetry": 0.07, "isotope": "25Mg", "quadrupole_coupling_size_MHz": 8.12, "highest_NQR_line_MHz": 2.44}, "Cu1": {"Vzz_1e21_V_per_m2": 3.79, "asymmetry": 0.86, "Vzz_axis": "along b", "isotope": "63Cu", "quadrupole_coupling_size_MHz": 20.1, "highest_NQR_line_MHz": 11.3}, "Cu2": {"Vzz_1e21_V_per_m2": 5.24, "asymmetry": 0.92, "Vzz_axis": "along b", "isotope": "63Cu", "quadrupole_coupling_size_MHz": 27.9, "highest_NQR_line_MHz": 15.8}, "Cu3": {"Vzz_1e21_V_per_m2": -4.09, "asymmetry": 0.56, "Vzz_axis": "along a", "isotope": "63Cu", "quadrupole_coupling_size_MHz": 21.7, "highest_NQR_line_MHz": 11.4}, "Cu4": {"Vzz_1e21_V_per_m2": -4.34, "asymmetry": 0.21, "Vzz_axis": "along a", "isotope": "63Cu", "quadrupole_coupling_size_MHz": 23.1, "highest_NQR_line_MHz": 11.6}, "Cu5": {"Vzz_1e21_V_per_m2": 4.77, "asymmetry": 0.87, "Vzz_axis": "at 60° to its shortest bond (to Cu)", "isotope": "63Cu", "quadrupole_coupling_size_MHz": 25.4, "highest_NQR_line_MHz": 14.2}}}, "structure": {"cell": {"a": 4.041, "b": 4.912, "c": 8.493}, "sites": [["Y", "1a", 0, 0, 0], ["Mg", "1g", 0, 0.5, 0.5], ["Cu", "1d", 0.5, 0, 0.5], ["Cu", "1f", 0.5, 0.5, 0], ["Cu", "2q", 0, 0, 0.3424], ["Cu", "2r", 0, 0.5, 0.1786], ["Cu", "4v", 0.5, 0.2489, 0.2516]], "relaxed_in": "r²SCAN", "starting_structure": "a calculated one from the Alexandria database"}, "ground_state": {"method": "r²SCAN", "program": "dft", "energy_above_hull_meV_per_atom": 31, "magnetic_order": "none"}, "notes_on_the_results": {"notes": ["By Löwdin's projections, Cu2's d orbitals hold 9.77 electrons, and dxy + dx²−y² − (dxz + dyz)/2 − dz² is −0.01, with z along the axis of Vzz; Cu4's d orbitals hold 9.77 electrons, and dxy + dx²−y² − (dxz + dyz)/2 − dz² is +0.01, with z along the axis of Vzz; Cu5's d orbitals hold 9.79 electrons, and dxy + dx²−y² − (dxz + dyz)/2 − dz² is −0.02, with z along the axis of Vzz. These counts move charge from anions to cations, so they compare only between sites with like neighbours, and to about 0.03 electron. A positive imbalance makes Vzz more positive, but uneven p orbitals, which aren't counted, often outweigh it.", "At Y and Mg, a coarser mesh of k-points may change the gradient by up to a quarter, or by 0.04 × 10²¹ V/m² where it is small.", "Where the asymmetry is near 1, Vzz's sign and axis say little."]}, "run_times": {"this_property": ["r²SCAN single point with electric field gradients (12 atoms, 1,144 k-points): 31 s on 16 vCPUs (AMD EPYC).", "r²SCAN single point with electric field gradients (12 atoms, 504 k-points): 51 s on 4 vCPUs (AMD EPYC).", "r²SCAN single point (12 atoms, 504 k-points): 57 s on 4 vCPUs (AMD EPYC).", "Together these used 15 vCPU-minutes."]}}